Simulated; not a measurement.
{"formula": "Cu2ZnSiTe3S", "space_group": "Cm", "property": "point defect", "of": {"defect": "Mn on Zn's site"}, "method": {"name": "HSE06 supercell at one k-point, with the atoms held where r²SCAN left them after a search in PBEsol, and corrected for its size", "program": "VASP 6.6.1, with our DFT code for the band gap and the permittivities, and pydefect 0.10.1 for the correction", "known_error": "Twelve levels of V to Ni in five semiconductors, none an oxide or halide, lay 0.2 eV too near the valence band on average and up to 0.75."}, "notes": ["Charges from +3 to −3 were calculated, in a supercell of 48 atoms whose images lie 10.8 Å apart. There, at one mean-value k-point, away from Γ, VASP relaxed 39 defect structures with PBEsol, and then, with r²SCAN, the best at each charge that the defect held. A relaxation stops, often at its first step in the second functional, once it is predicted to gain under 4 meV more in the first or 8 meV in the second, and that gain is counted. One that runs out of steps may have up to 50 meV left. The size correction (after Kumagai and Oba) uses a static permittivity of 11.8 to 12.3 by axis.", "Where Mn has a partly filled d or f shell, its levels are less sure, since its structures and spins come from semilocal functionals, and a hybrid too can misplace such a shell.", "Only the nearest neighbours are listed, so longer bonds may be left out.", "The remaining notes are on the crystal's structure and ground state.", "r²SCAN puts Cu's and Ag's filled d levels too high, so such a compound's gap is typically 0.6 to 1.1 eV too narrow, and can close."], "values": {"host_band_gap_eV": 1.11, "stable_charges": [0], "transition_levels": []}, "structure": {"cell": {"a": 8.15, "b": 8.236, "c": 7.008, "beta": 124.71}, "sites": [["Cu", "4b", 0, 0.2234, 0], ["Zn", "2a", 0.4683, 0, 0.4627], ["Si", "2a", 0.0046, 0, 0.4626], ["Te", "2a", 0.6222, 0, 0.2084], ["Te", "4b", 0.12, 0.2422, 0.7334], ["S", "2a", 0.1074, 0, 0.2331]], "relaxed_in": "r²SCAN", "starting_structure": "a calculated one from the Open Quantum Materials Database"}, "ground_state": {"method": "r²SCAN", "program": "our DFT code", "energy_above_hull_meV_per_atom": 48, "magnetic_order": "none"}, "notes_on_the_results": {"notes": ["VASP then ran HSE06 on four of the defect's structures and on the perfect cell, with the atoms held. Those are the states that were stable in r²SCAN or might become so, with any other spin that lay lowest in PBEsol but that neither of the two could hold, and the hybrid hasn't tested any other charge. The valence-band top is the perfect cell's highest level, moved by r²SCAN's step from its k-point to the true top, and the gap of 1.1 eV is HSE06's by our DFT code. These values leave out spin–orbit coupling, which narrows the ground state's gap by 0.06 eV.", "The defect is neutral at every Fermi level, with no level found in the gap. No positive state was found to be stable in the gap. No negative state was found to be stable in the gap.", "Counting from the valence-band top, the study from r²SCAN's energies, in the same gap, has no level in the gap.", "At a charge of 0, with five unpaired electrons and 98% of the atoms' spin on one Mn, it has 1 S at 2.43 Å and 3 Te at 2.76 Å, where Zn had 1 S at 2.42 Å and 3 Te at 2.64 to 2.70 Å.", "In HSE06 some of the charge is in a band at a charge of +3 and +2, so those are left out."]}, "run_times": {"this_property": ["Our DFT code, r²SCAN single point (8 atoms, 60 k-points): 8 s on 4 vCPUs (Intel Xeon 6975P-C).", "Our DFT code, HSE06 single point with band energies (8 atoms, 75 k-points, bands at 3 k-points): 1.8 min on 16 vCPUs (AMD EPYC).", "Our DFT code, r²SCAN single point with band energies (8 atoms, 100 k-points, bands at 4 k-points): 17 s on 4 vCPUs (Intel Xeon Platinum 8488C).", "Our DFT code, r²SCAN DFPT Γ-point phonons, permittivity and Born charges with their ground state (8 atoms, 200 k-points, further k-points of its own for the field's response): 2.2 min on 16 vCPUs (AMD EPYC).", "pydefect, finite-size charge corrections, 47 runs: 2 to 3 s each on 4 vCPUs, summing to 1.8 min.", "Its runs, timed or not, include those on the perfect crystal, and the semilocal search for the defect's structures."]}}